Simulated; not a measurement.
{"formula": "La3NbO4Se2F2", "space_group": "Pnma", "property": "band gap under pressure", "method": {"name": "r²SCAN, from cells of slightly less and more volume with the shape and atoms relaxed, at 0 K", "program": "dft", "known_error": "In our tests of r²SCAN on nine mostly stiff crystals without moments, the gap's dE/d ln V was on average 1.0 eV from the measured one and its dE/dP 7 meV per GPa, though a soft crystal's error per GPa can be many times that."}, "notes": ["The remaining notes are on the crystal's structure and ground state.", "The gap in r²SCAN is typically 20 to 30% too narrow, by our tests."], "caution": "Some of these results are doubtful; see the notes after them.", "values": {"gap_slope_with_pressure_meV_per_GPa": 3.7, "gap_slope_with_log_volume_eV": -0.37, "least_direct_gap_slope_with_log_volume_eV": -0.37, "hydrostatic_bulk_modulus_GPa": 101}, "structure": {"cell": {"a": 11.357, "b": 4.006, "c": 18.173}, "sites": [["La", "4c", 0.004, 0.25, 0.1067], ["La", "4c", 0.0656, 0.25, 0.6987], ["La", "4c", 0.2938, 0.25, 0.9679], ["Nb", "4c", 0.1938, 0.25, 0.3046], ["O", "4c", 0.0547, 0.25, 0.2458], ["O", "4c", 0.282, 0.25, 0.3999], ["O", "4c", 0.3153, 0.25, 0.2398], ["O", "4c", 0.3277, 0.25, 0.8203], ["Se", "4c", 0.007, 0.25, 0.42], ["Se", "4c", 0.2851, 0.25, 0.5915], ["F", "4c", 0.0618, 0.25, 0.8314], ["F", "4c", 0.0692, 0.25, 0.9732]], "relaxed_in": "r²SCAN", "starting_structure": "a calculated one from the Materials Project"}, "ground_state": {"method": "r²SCAN", "program": "dft", "energy_above_hull_meV_per_atom": 0, "band_gap_eV": 2.0, "magnetic_order": "none"}, "notes_on_the_results": {"notes": ["With 2% less and more volume (steps of 0.02 in ln V), and the shape and atoms relaxed, the pressure changes by +2.13 and −1.90 GPa, which is a bulk modulus of 101 GPa. Each 1% of volume changes a by 0.33%, b by 0.20% and c by 0.47%.", "The r²SCAN gap changes by +7 meV when squeezed and by −8 meV when stretched, so dE/d ln V is −0.37 eV and dE/dP is 3.7 meV per GPa.", "The gap stays direct, so the least direct gap has nearly the same slope.", "A slope of under 1 eV in the volume is within the method's error, so even its sign is unsure."]}, "run_times": {"this_property": ["r²SCAN relaxation in a fixed cell, 6 runs (48 atoms, 48 k-points): from 46 s (3 steps) to 1.8 min (6 steps) on 16 vCPUs, summing to 7.6 min.", "r²SCAN single point with band energies, 3 runs (48 atoms, 12 k-points, bands at 21 k-points): 16 to 17 s each on 16 vCPUs (AMD EPYC), summing to 50 s.", "Together these used 2.3 vCPU-hours."]}}